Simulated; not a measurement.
{"formula": "BaFe2OS2", "space_group": "Pmmn", "property": "Bader charges", "method": {"name": "r²SCAN, with Bader's analysis of the density", "program": "our DFT code", "known_error": "In our tests on over 100 crystals, our DFT code's and VASP's mean charges of an element differed by 0.01 e in the median, and by about 0.3 e at most, in perchlorates, where our DFT code's match a calculation with all the electrons."}, "notes": ["A Bader charge is not an oxidation state: in a salt it's usually smaller, and in an alloy it also counts how the atoms share the space.", "Our own script averages the atoms' charges, and gives any maximum of the density on a bond between two like atoms of a non-metal or metalloid to those atoms.", "The remaining notes are on the crystal's structure and ground state.", "r²SCAN can choose the wrong magnetic order, or give one to a crystal that really has none.", "r²SCAN puts the magnetic metals Cr, Fe and Co too low in energy beside many of their compounds, so this crystal's energy above the hull may be too high."], "caution": "The crystal's structure or ground state is in some doubt; see the notes after the results.", "structure": {"origin_choice": 2, "cell": {"a": 3.956, "b": 9.447, "c": 6.528}, "sites": [["Ba", "2a", 0.25, 0.25, 0.011], ["Fe", "4e", 0.25, 0.5729, 0.3872], ["O", "2b", 0.25, 0.75, 0.2607], ["S", "4e", 0.25, 0.5405, 0.7374]], "relaxed_in": "r²SCAN", "starting_structure": "a calculated one from the Materials Project"}, "values": {"mean_charges_e": {"Ba": 1.52, "Fe": 1.08, "O": -1.29, "S": -1.2}, "mean_basin_volumes_Å3": {"Ba": 24.8, "Fe": 12.9, "O": 15.5, "S": 27.9}}, "ground_state": {"method": "r²SCAN", "program": "our DFT code", "energy_above_hull_meV_per_atom": 16, "magnetic_order": "antiferromagnetic"}, "notes_on_the_results": {"notes": ["The remaining notes are on the crystal's structure and ground state.", "In its magnetic order, a distortion strains the crystal by up to 0.8% and shifts atoms by up to 0.04 Å, which is averaged out in the structure that is given.", "Without a U, the gap in r²SCAN of a compound with moments on an open d shell can be several times too narrow."]}, "run_times": {"this_property": ["Our DFT code, r²SCAN single point with Bader charges (24 atoms, 96 k-points, spin-polarised): 48 s on 16 vCPUs (AMD EPYC)."]}}